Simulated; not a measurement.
{"formula": "C9H5BrO2", "space_group": "P2_1", "property": "Bader charges", "method": {"name": "r²SCAN+rVV10, with Bader's analysis of the density", "program": "our DFT code", "known_error": "In our tests on over 100 crystals, our DFT code's and VASP's mean charges of an element differed by 0.01 e in the median, and by about 0.3 e at most, in perchlorates, where our DFT code's match a calculation with all the electrons."}, "notes": ["Sites are numbered by element in the order of the structure's list, and are given only where an element's atoms differ by 0.05 e or more.", "A Bader charge is not an oxidation state: in a salt it's usually smaller, and in an alloy it also counts how the atoms share the space.", "Our own script averages the atoms' charges, and gives any maximum of the density on a bond between two like atoms of a non-metal or metalloid to those atoms.", "The remaining notes are on the crystal's structure and ground state.", "In a crystal of molecules, the gap in r²SCAN+rVV10 was typically 35 to 45% narrower than by G₀W₀ in our tests."], "structure": {"cell": {"a": 3.82, "b": 5.594, "c": 17.143, "beta": 95.42}, "sites": [["C", "2a", 0.0574, 0, 0.1883], ["C", "2a", 0.1439, 0.1538, 0.1303], ["C", "2a", 0.1529, 0.058, 0.2663], ["C", "2a", 0.1529, 0.9431, 0.3966], ["C", "2a", 0.325, 0.3646, 0.151], ["C", "2a", 0.3346, 0.138, 0.4233], ["C", "2a", 0.3358, 0.2682, 0.2874], ["C", "2a", 0.4216, 0.424, 0.228], ["C", "2a", 0.442, 0.3189, 0.3706], ["H", "2a", 0.0832, 0.3356, 0.8264], ["H", "2a", 0.0626, 0.8018, 0.4328], ["H", "2a", 0.0717, 0.1107, 0.0693], ["H", "2a", 0.3986, 0.1546, 0.486], ["H", "2a", 0.4334, 0.0849, 0.7546], ["O", "2a", 0.0585, 0.8986, 0.3204], ["O", "2a", 0.3875, 0.9992, 0.6084], ["Br", "2a", 0.4459, 0.568, 0.0686]], "relaxed_in": "r²SCAN+rVV10", "starting_structure": "a measured one from the Crystallography Open Database"}, "values": {"mean_charges_e": {"C": 0.21, "H": 0.11, "O": -1.2, "Br": -0.1}, "charges_of_unlike_sites_e": {"C1": 0.01, "C2": 0.02, "C3": 0.48, "C4": 0.47, "C5": -0.11, "C6": 0.01, "C7": 0.0, "C8": 0.03, "C9": 1.02, "H1": 0.09, "H2": 0.15, "H3": 0.09, "H4": 0.13, "H5": 0.11}, "mean_basin_volumes_Å3": {"C": 9.7, "H": 5.9, "O": 15.9, "Br": 33.2}}, "ground_state": {"method": "r²SCAN+rVV10", "program": "our DFT code", "energy_above_hull_meV_per_atom": 294, "magnetic_order": "none"}, "notes_on_the_results": {"notes": ["The remaining notes are on the crystal's structure and ground state.", "Its volume ends 5% smaller than in the measured structure from which it began. The calculation leaves out thermal and zero-point expansion."]}, "run_times": {"this_property": ["Our DFT code, r²SCAN+rVV10 single point with Bader charges (34 atoms, 120 k-points): 21 s on 16 vCPUs (AMD EPYC)."]}}